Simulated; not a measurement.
{"formula": "Li3NpN3", "space_group": "Pm-3m", "property": "relaxed structure and formation energy", "method": {"name": "r²SCAN", "program": "dft", "known_error": "On compounds of Pa to Cm in our tests, with or without rVV10, it missed over 50 measured formation enthalpies by 0.07 to 0.08 eV per atom and 147 volumes by 2.2% on average."}, "notes": ["A learned potential took the relaxation's first steps, and DFT finished it. No distortion of lower symmetry was looked for, except any that an order of spins or orbitals brings, so the crystal may be unstable against one.", "The values with spin–orbit coupling rest on a further run, with no atom moved and the spins started along c. All the others leave it out. With Pa to Cm we haven't tested the coupling's effect on the formation energy against measurement, and it can differ much between functionals and between programs.", "The hull is built from a list of measured and predicted phases of these elements, in the same method. Most of those were relaxed by a learned potential and then loosely by DFT, which in a few left the potential's cell as it was.", "In our tests the cohesive energies of Th to Cm missed by up to 1 eV per atom.", "The formation energy is relative to bcc Li, α-Np and N₂ molecules.", "Our list of phases has no other structure of this formula, so none was compared.", "A partly filled 5f shell has several states in r²SCAN, and a calculation can end in one that is up to 0.1 eV per atom above the lowest, with another gap and another ranking of the magnetic orders.", "The moments on neptunium are the spins alone, without the orbital moment, which opposes the spin and is usually as large or larger. The real moments on neptunium, and their order, may be quite different, or they may vanish.", "Neptunium has no stable isotope, so this crystal is radioactive.", "With spin–orbit coupling a gap in r²SCAN is usually too narrow, so it needn't be nearer the real one than the gap without.", "r²SCAN can choose the wrong magnetic order, or give one to a crystal that really has none."], "structure": {"cell": {"a": 4.314}, "sites": [["Li", "3c", 0, 0.5, 0.5], ["Np", "1a", 0, 0, 0], ["N", "3d", 0.5, 0, 0]], "relaxed_in": "r²SCAN", "before_relaxation": {"source": "a guess, made by putting other elements into another crystal's structure, and relaxing or resizing it with learned potentials", "space_group": "Pm-3m", "cell": {"a": 4.311}, "sites": [["Li", "3c", 0, 0.5, 0.5], ["Np", "1a", 0, 0, 0], ["N", "3d", 0.5, 0, 0]]}}, "values": {"formation_energy_eV_per_atom": -1.077, "energy_above_hull_meV_per_atom": 0, "cohesive_energy_eV_per_atom": 4.43, "band_gap_eV": 1.14, "gap_is_direct": true, "least_direct_gap_eV": 1.14, "density_g_per_cm3": 6.2, "volume_Å3_per_atom": 11.47, "magnetic_order": "antiferromagnetic", "kind_of_order_is_decided_in_this_method": true, "net_moment_μB_per_formula_unit": 0.0, "formation_energy_with_spin_orbit_eV_per_atom": -1.106, "band_gap_with_spin_orbit_eV": 0.99, "dimensions_of_bonding": 3, "is_polar": false, "nearest_neighbours_Å": {"Li–N": 2.16, "Np–N": 2.16}, "neighbours": {"Li": "4 N at 2.16 Å [LiN₄ square]", "Np": "6 N at 2.16 Å [NpN₆ octahedron]", "N": "4 Li at 2.16 Å and 2 Np at 2.16 Å"}, "shortest_distances_of_other_pairs_Å": {"Li–Li": 3.05, "Li–Np": 3.05}, "lowest_mixture_of_other_formulas": [{"formula": "Li6NpN4", "space_group": "C2/m", "share_of_atoms": 0.629, "formation_energy_eV_per_atom": -0.883, "structure_is_from": "our own calculations"}, {"formula": "LiNpN2", "space_group": "I4_1/amd", "share_of_atoms": 0.343, "formation_energy_eV_per_atom": -1.27, "structure_is_by_analogy": true}, {"formula": "N2", "space_group": "Pa-3", "share_of_atoms": 0.029, "formation_energy_eV_per_atom": -0.016, "structure_is_from": "the Materials Project"}], "energy_above_that_mixture_meV_per_atom": -86}, "notes_on_the_results": {"notes": ["Through its 4 N, Li shares edges with 4 Np, and corners with 12 Li (Li–N–Li 90 to 180°). Through its 6 N, Np shares edges with 12 Li, and corners with 6 Np (Np–N–Np 180°).", "The relaxed crystal is itself among the listed phases, one built by analogy with a form of Li₃UN₃.", "Its gap is called direct or indirect in the zone of the magnetic cell, which is twice as large as the crystal's primitive cell and folds its bands. r²SCAN puts the filled 5f levels of neptunium too high and the empty ones too low, so the real gap may be much wider than r²SCAN's."]}, "run_times": {"relaxation_and_ground_state": ["The learned potential PET-OMat, first guess at the structure, which DFT may not use (7 atoms): 9 s on 4 vCPUs (AMD EPYC).", "r²SCAN single point, 13 runs: from 4 s (7 atoms, 108 k-points, spin-polarised) to 26 s (14 atoms, 6×6×6 k-mesh, spin-polarised) on 4 vCPUs (Intel Xeon), summing to 2.3 min.", "r²SCAN single point, 2 runs (14 atoms, 64 k-points, spin-polarised, light settings): 7 to 11 s each on 16 vCPUs (Intel Xeon).", "r²SCAN relaxation, 2 runs (7 atoms, 256 k-points, spin-polarised, 4 steps): 11 to 22 s each on 4 vCPUs (Intel Xeon).", "r²SCAN single point with band energies, 3 runs (14 atoms, spin-polarised): from 15 s (4×4×4 k-mesh, bands at 7 k-points) to 30 s (6×6×6 k-mesh, bands at 32 k-points) on 4 vCPUs (Intel Xeon), summing to 68 s.", "r²SCAN+SOC single point with band energies (14 atoms, 4×4×4 k-mesh, bands at 7 k-points): 2.0 min on 4 vCPUs (Intel Xeon).", "r²SCAN+SOC single point with band energies (14 atoms, 4×4×4 k-mesh, with a search for the band edges over many further k-points): 80 s on 16 vCPUs (Intel Xeon).", "Together these used 51 vCPU-minutes."]}}